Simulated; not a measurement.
{"formula": "Zn2SiO4", "space_group": "I-42d", "property": "phonon spectrum", "method": {"name": "harmonic phonons by finite displacements in r²SCAN", "program": "The DFT code for the forces and phonopy 4.13 for the dynamical matrices, with our own scripts for the force constants, their interpolation and the sums", "known_error": "In our tests of r²SCAN on insulators without moments, the highest optical frequency at Γ, without any longitudinal shift, was typically 1.3% from the measured one (91 crystals) and the entropy at 298 K 1.2% (62), with nine in ten within about 6 and 4%, but one soft polar mode was 30% too low. Those tests had phonopy's usual interpolation, and not this one, which hasn't been tested against measurement. It's least sure for the softest sound waves, which it can make too stiff or too soft, and so for the displacements, above all in layers, chains or molecules."}, "notes": ["The force constants are from frozen waves at 4 distinct wavevectors, on a superlattice that is at least 11 Å across.", "The LO–TO splitting is from Born charges and ε∞ found by perturbation theory with r²SCAN.", "The optical frequencies at Γ are without the shift of the longitudinal modes.", "The sums over the modes are given whether or not the crystal survives to each temperature, and leave out anharmonicity and thermal expansion.", "An instability between the calculated wavevectors could be missed, as could a weak one to a uniform strain.", "The Debye temperature is that of a Debye spectrum with the same mean frequency, and can lie far from the usual one, which rests on the sound waves.", "Wavevectors q are in the reciprocal axes of the conventional cell.", "The remaining notes are on the crystal's structure and ground state.", "The measured crystal that matches it was made under high pressure, and may be only metastable at normal pressure.", "A real form can lie above another if it is made at high pressure or temperature. DFT can also misrank two forms, as r²SCAN puts rutile above anatase, and hcp Co above bcc.", "The gap in r²SCAN is typically 20 to 30% too narrow, by our tests."], "caution": "The crystal's structure or ground state is in some doubt; see the notes after the results.", "structure": {"cell": {"a": 7.013, "c": 6.441}, "sites": [["Zn", "8d", 0.3438, 0.25, 0.125], ["Si", "4a", 0, 0, 0], ["O", "16e", 0.0151, 0.693, 0.3921]], "relaxed_in": "r²SCAN", "starting_structure": "a measured one from the Crystallography Open Database"}, "values": {"has_imaginary_modes": false, "highest_frequency_cm-1": 991, "optical_frequencies_at_gamma_cm-1": [104, 104, 110, 120, 136, 161, 163, 163, 183, 183, 191, 239, 256, 260, 260, 306, 331, 369, 369, 413, 417, 417, 453, 478, 537, 541, 548, 548, 607, 607, 629, 845, 860, 867, 876, 894, 894, 926, 926], "highest_longitudinal_frequency_at_gamma_cm-1": 991, "frequencies_at_zone_boundary_cm-1": {"q = (1/2, 0, 1/2)": [72, 75, 104, 108, 110, 121, 146, 155, 168, 169, 190, 195, 217, 224, 245, 248, 275, 284, 296, 320, 362, 369, 396, 400, 416, 443, 493, 526, 554, 554, 600, 606, 611, 623, 848, 849, 876, 878, 898, 911, 924, 990], "q = (1/2, 1/2, 0)": [77, 77, 100, 100, 120, 120, 158, 158, 160, 160, 199, 199, 213, 213, 241, 241, 289, 289, 305, 305, 370, 370, 390, 390, 432, 432, 504, 504, 561, 561, 587, 587, 632, 632, 850, 850, 888, 888, 893, 893, 964, 964], "q = (0, 0, 1)": [101, 101, 138, 138, 148, 148, 158, 158, 177, 177, 229, 229, 233, 233, 245, 245, 271, 271, 299, 299, 363, 363, 383, 383, 429, 429, 522, 522, 554, 554, 580, 580, 626, 626, 847, 847, 884, 884, 923, 923, 946, 946]}, "dispersion_cm-1": {"(ζ, 0, 0)": {"ζ = 0": [0, 0, 0, 104, 110, 113, 120, 136, 161, 163, 165, 183, 191, 213, 239, 256, 260, 261, 306, 331, 369, 387, 413, 417, 419, 453, 478, 537, 541, 548, 591, 607, 623, 629, 845, 860, 867, 876, 894, 923, 926, 991], "ζ = 1/2*": [71, 89, 106, 110, 133, 138, 142, 154, 157, 173, 179, 193, 214, 225, 238, 239, 278, 284, 292, 316, 370, 381, 388, 400, 422, 447, 498, 519, 544, 563, 586, 595, 621, 634, 845, 854, 885, 886, 892, 921, 932, 975], "ζ = 1": [101, 101, 138, 138, 148, 148, 158, 158, 177, 177, 229, 229, 233, 233, 245, 245, 271, 271, 299, 299, 363, 363, 383, 383, 429, 429, 522, 522, 554, 554, 580, 580, 626, 626, 847, 847, 884, 884, 923, 923, 946, 946]}, "(ζ, ζ, 0)": {"ζ = 0": [0, 0, 0, 104, 110, 113, 120, 136, 161, 163, 165, 183, 191, 213, 239, 256, 260, 261, 306, 331, 369, 387, 413, 417, 419, 453, 478, 537, 541, 548, 591, 607, 623, 629, 845, 860, 867, 876, 894, 923, 926, 991], "ζ = 1/4*": [41, 61, 93, 107, 114, 125, 134, 142, 147, 169, 177, 189, 208, 217, 227, 251, 267, 286, 299, 323, 375, 376, 400, 402, 424, 447, 487, 523, 544, 562, 590, 595, 627, 632, 846, 856, 875, 882, 892, 913, 938, 984], "ζ = 1/2": [77, 77, 100, 100, 120, 120, 158, 158, 160, 160, 199, 199, 213, 213, 241, 241, 289, 289, 305, 305, 370, 370, 390, 390, 432, 432, 504, 504, 561, 561, 587, 587, 632, 632, 850, 850, 888, 888, 893, 893, 964, 964]}, "(0, 0, ζ)": {"ζ = 0": [0, 0, 0, 104, 104, 110, 131, 136, 161, 163, 163, 183, 183, 191, 239, 260, 260, 306, 331, 333, 369, 369, 417, 417, 417, 453, 478, 537, 548, 548, 563, 607, 607, 629, 845, 860, 867, 894, 894, 926, 926, 978], "ζ = 1/2*": [80, 80, 99, 112, 135, 135, 147, 150, 170, 170, 184, 191, 191, 225, 252, 254, 254, 283, 319, 329, 364, 364, 404, 404, 405, 452, 489, 542, 549, 549, 566, 613, 615, 615, 847, 852, 872, 896, 896, 925, 925, 970], "ζ = 1": [101, 101, 138, 138, 148, 148, 158, 158, 177, 177, 229, 229, 233, 233, 245, 245, 271, 271, 299, 299, 363, 363, 383, 383, 429, 429, 522, 522, 554, 554, 580, 580, 626, 626, 847, 847, 884, 884, 923, 923, 946, 946]}}, "density_of_states": {"bin_width_cm-1": 50, "percent_of_modes": [0, 5, 11, 11, 9, 7, 3, 8, 6, 2, 4, 7, 6, 0, 0, 0, 4, 8, 4, 3]}, "mean_frequency_cm-1": 425, "mean_frequency_by_element_cm-1": {"Zn": 188, "Si": 581, "O": 505}, "debye_temperature_of_the_mean_frequency_K": 816, "widest_gap_cm-1": 211, "branch_groups": [{"branches": 20, "range_cm-1": [0, 333], "kinetic_energy_percent": {"Zn": 54, "O": 40}}, {"branches": 6, "range_cm-1": [362, 453], "kinetic_energy_percent": {"O": 57, "Si": 29, "Zn": 14}}, {"branches": 8, "range_cm-1": [477, 634], "kinetic_energy_percent": {"O": 89}}, {"branches": 2, "range_cm-1": [845, 860], "kinetic_energy_percent": {"O": 98}}, {"branches": 6, "range_cm-1": [867, 991], "kinetic_energy_percent": {"O": 59, "Si": 41}}], "zero_point_energy_meV_per_atom": 79.1, "vibrational_free_energy_meV_per_atom": {"50 K": 79, "100 K": 78, "200 K": 69, "298 K": 54, "600 K": -26, "1000 K": -185}, "vibrational_entropy_J_per_K_mol_atoms": {"50 K": 1.1, "100 K": 4.5, "200 K": 11.7, "298 K": 17.9, "600 K": 32.0, "1000 K": 43.9}, "isochoric_heat_capacity_J_per_K_mol_atoms": {"50 K": 2.7, "100 K": 7.3, "200 K": 13.7, "298 K": 17.5, "600 K": 22.3, "1000 K": 23.9}, "isochoric_specific_heat_at_298_K_J_per_g_K": 0.549, "mean_on_site_force_constant_N_per_m": {"Zn": 183, "Si": 708, "O": 303}, "rms_displacement_along_one_axis_at_298_K_Å": {"Zn": 0.084, "Si": 0.068, "O": 0.085}, "rms_displacement_along_one_axis_at_0_K_Å": {"Zn": 0.042, "Si": 0.041, "O": 0.055}, "rms_displacement_by_axis_at_298_K_Å": {"Zn": {"c": 0.087, "perpendicular to c": 0.082}, "Si": {"c": 0.07, "perpendicular to c": 0.067}, "O": {"c": 0.088, "perpendicular to c": 0.083}}}, "measured": ["Measured on Zn2SiO4 (willemite, R-3): Debye temperature 815 K (298 K, calorimetric, effective value from heat capacity at room temperature).", "Measured on Zn2SiO4 (willemite, R-3): Debye temperature 815 K (298 K, calorimetric, effective value from room-temperature heat capacity).", "Measured on Zn2SiO4 (R-3): heat capacity 123.3 J/(mol K) (298.15 K, evaluated compilation).", "Measured on Zn2SiO4 (willemite, R-3): heat capacity 123.3 J/(mol K) (298 K).", "Measured on Zn2SiO4 (R-3): standard entropy 31.4 cal/(mol K) (single crystal, 298.15 K).", "Measured on Zn2SiO4 (R-3): standard entropy 131.4 J/(mol K), or 18.77 J/(K·mol of atoms) (298.15 K, evaluated compilation).", "Measured on Zn2SiO4 (willemite, R-3): standard entropy 31.4 cal/(mol K) (298 K)."], "ground_state": {"method": "r²SCAN", "program": "dft", "energy_above_hull_meV_per_atom": 16, "magnetic_order": "none"}, "notes_on_the_results": {"notes": ["For the interpolation, each force constant, apart from the dipoles' part, which is summed by Ewald's method, is shared among its pair's periodic images, with weights that fall as the seventh power of their distance, and the shares are then adjusted to meet Born and Huang's conditions of rotational invariance and zero stress. That leaves the modes at the superlattice's own wavevectors as they were calculated.", "The zone's boundary is listed only where a wave doubles the cell. The softest mode there has 83% of its kinetic energy on Zn and 14% on O. Zn moves furthest.", "The dispersion's lines are in the reciprocal axes of the conventional cell, and run from Γ up to the wave that doubles the primitive cell. A point with * is interpolated, which is least sure for the lowest branches, and can make a real mode imaginary, or an imaginary one real. At ζ = 0 the longitudinal modes have their shift for that direction.", "The remaining notes are on the crystal's structure and ground state.", "The crystal lies 16 meV per atom above another structure of this formula, a measured one (COD 9007627) in space group R-3."]}, "run_times": {"this_property": ["r²SCAN single point, 13 runs (14 atoms, 128 k-points): 12 to 29 s each on 4 vCPUs (AMD EPYC), summing to 4.7 min.", "r²SCAN single point, 38 runs (28 atoms, 64 k-points): 11 to 17 s each on 16 vCPUs (AMD EPYC), summing to 8.8 min.", "r²SCAN DFPT permittivity and Born charges with their ground state (14 atoms, 4×4×4 k-mesh, further k-points of its own for the field's response): 10 s on 16 vCPUs (AMD EPYC).", "phonopy, phonon spectrum and thermal properties from given force constants (14 atoms): 3 s on 4 vCPUs (AMD EPYC).", "phonopy, phonon spectrum and thermal properties from given force constants (14 atoms): 9 s on 1 vCPU (Intel Xeon).", "phonopy, phonon density of states from given force constants (14 atoms): 3 s on 1 vCPU (Intel Xeon).", "phonopy, phonon dispersion from given force constants (14 atoms): 1 s on 1 vCPU (Intel Xeon).", "Together these used 2.7 vCPU-hours."]}}